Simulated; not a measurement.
{"formula": "Ag2HfF6", "space_group": "P-62m", "property": "point defect", "of": {"defect": "F vacancy", "site": ["F", "3g", 0.664, 0, 0.5]}, "method": {"name": "r²SCAN supercell at one k-point, searched from several starting structures in PBEsol, corrected for its size, and set against HSE06's band edges", "program": "VASP 6.6.1, with our DFT code for the band edges and the permittivity, and pydefect 0.10.1 for the correction", "known_error": "Seven anion vacancies' levels were 0.6 eV from measured ones on average; formation energies were 0.5 eV off for Schottky and Frenkel pairs, nearly all in halides, and a like calculation of neutral oxygen vacancies was 0.8 eV off."}, "notes": ["The remaining notes are on the crystal's structure and ground state.", "r²SCAN puts Cu's and Ag's filled d levels too high, so such a compound's gap is typically 1 to 2 eV too narrow, and can close.", "With spin–orbit coupling a gap in r²SCAN is usually too narrow, so it needn't be nearer the real one than the gap without."], "caution": "Some of these results are doubtful; see the notes after them.", "structure": {"cell": {"a": 6.143, "c": 3.411}, "sites": [["Ag", "2c", "1/3", "2/3", 0], ["Hf", "1b", 0, 0, 0.5], ["F", "3f", 0.2279, 0, 0], ["F", "3g", 0.664, 0, 0.5]], "relaxed_in": "r²SCAN", "starting_structure": "a calculated one, made by putting other elements into a structure from the Materials Project or the Crystallography Open Database and relaxing it with the learned potential PET-OMat"}, "values": {"host_band_gap_eV": 4.57, "stable_charges": [1, -1], "transition_levels": [{"charges": "+1/-1", "above_valence_band_eV": 3.56, "below_conduction_band_eV": 1.01}], "formation_energy_with_fermi_level_at_valence_band_top_eV": {"+1": -1.03, "0": 2.73, "-1": 6.08}, "formation_energy_with_fermi_level_in_mid_gap_eV": 1.25, "growth_for_these_energies": {"favours_the_defect": "most", "chemical_potentials_from_elements_at_0_K_eV": {"F": -2.01}, "in_equilibrium_with": ["the phases into which the crystal would decompose, in its place", "solid AgF from our own calculations", "solid Ag₅F₄ from our own calculations"]}, "opposite_growth": {"chemical_potentials_from_elements_at_0_K_eV": {"F": -1.73}, "in_equilibrium_with": ["the phases into which the crystal would decompose, in its place", "solid AgF from our own calculations", "solid Ag₃F₄ (structure by analogy)"], "adds_to_formation_energy_eV": 0.28}, "capture_of_a_carrier": {"charge_before": -1, "captures": "hole", "zero_phonon_line_eV": 3.36, "relaxation_energy_eV": 0.95, "mean_phonon_energy_meV": 34, "huang_rhys_factor": 27.6, "classical_barrier_to_nonradiative_capture_eV": 1.52, "emission_peak_if_radiative_eV": 2.41, "emission_width_at_300_K_eV": 0.56}}, "ground_state": {"method": "r²SCAN", "program": "our DFT code", "energy_above_hull_meV_per_atom": 15, "magnetic_order": "none"}, "notes_on_the_results": {"notes": ["Charges from +1 to −1 were calculated, in a supercell of 81 atoms whose images lie 10.2 Å apart. There, at one mean-value k-point, away from Γ, VASP relaxed eight defect structures with PBEsol, and then, with r²SCAN, the best at each charge that the defect held. A relaxation stops, often at its first step in the second functional, once it is predicted to gain under 4 meV more in the first or 8 meV in the second, and that gain is counted. One that runs out of steps may have up to 50 meV left. The size correction (after Kumagai and Oba) uses a static permittivity of 7.4 to 13.4 by axis. Of two sites it is on the one that is lowest at a charge of +1, by 0.13 eV in PBEsol. Its other charges were started only there, and on another site its levels may differ.", "Aligned by the mean electrostatic potential, HSE06's valence-band top lies 1.08 eV below r²SCAN's, and its conduction-band bottom 0.55 eV above r²SCAN's, whose gap is 2.93 eV with the supercell's settings. These values leave out spin–orbit coupling, which narrows the ground state's gap by 0.21 eV. Unless it is said below, a deep level stays put while those edges move, so its depth changes by that edge's shift.", "The level (+1/−1) takes more than one electron at once (negative U), and there the charge 0 lies 0.20 eV higher.", "At a charge of +1, its nearest Hf (at first 2.06 Å away) moves about 0.35 Å outwards, and its 4 nearest F (at first 2.50 Å away) move about 0.2 Å inwards. At a charge of −1, one Ag atom nearby moves 1.1 Å towards the site, and then has 5 F at 2.47 to 2.93 Å and 3 Ag at 2.69 to 2.83 Å, while one other Ag atom moves 1.1 Å towards the site.", "These energies put the crystal 7 meV per atom above its competing phases of other formulas, which is within the functional's error, so it is taken as level with them, which narrows the chemical potentials' range or fixes them.", "At a charge of −1 the defect can capture a hole from the valence-band top, which frees 3.36 eV. The atoms then move, by 5.1 amu^½ Å in mass-weighted distance, and give 0.95 eV to phonons, so the emission peaks at 2.41 eV. Of that relaxation, 0.42 eV is the correction for the cell's size, mostly for the ions' polarisation beyond it. The motion and its forces are only those within the cell. By the forces that set off that motion, the phonons' mean energy is 34 meV, and so the Huang–Rhys factor is 28. That makes the band 0.43 eV wide at half its height in the cold, and 0.56 eV at 300 K. The two states' parabolas cross 1.5 eV up, which is the classical barrier to capture without light. Any error in HSE06's gap passes into these energies. This capture is at the level (0/−1), 3.36 eV above the valence-band top and 1.21 eV below the conduction-band bottom. That isn't among the levels above, since the state at a charge of 0 misses being stable by 0.20 eV where it comes nearest. In that state, with one unpaired electron and 66% of the atoms' spin on four Ag, one Ag atom nearby moves 1.0 Å towards the site, and then has 5 F at 2.40 to 2.73 Å and 1 Ag at 2.79 Å, while one other Ag atom moves 1.0 Å towards the site. Stiff modes rule the phonons' mean energy, so the Huang–Rhys factor is a lower bound. The hole is taken from its band's edge, though by this method it first traps itself in this crystal, by 1.34 eV, which would lower the zero-phonon line by as much. In our tests in GaN, this method's emission peaks were 0.15 to 0.9 eV too low.", "F₂ is taken as no richer than at 1000 K and 1 bar, and all else is at 0 K. With the Fermi level less than 1.03 eV above the valence-band top its energy is below zero, so it would form until it had pushed the Fermi level back.", "Only the nearest neighbours are listed, so longer bonds may be left out. HSE06 often makes so wide a gap too narrow, by a few tenths of an eV or, in the widest, by over 2 eV, so levels may lie further from one edge or both than is given, and one just inside the true gap may be missed. The edges' error also passes into the formation energies of charged states, and of those with a shallow or localised carrier.", "The remaining notes are on the crystal's structure and ground state.", "The crystal lies 15 meV per atom above another structure of this formula, one built by analogy with a form of K₂HfF₆, in space group C2/c."]}, "run_times": {"this_property": ["Our DFT code, r²SCAN single point (9 atoms, 112 k-points): 7 s on 4 vCPUs (Intel Xeon 6975P-C).", "Our DFT code, HSE06 single point with band energies (9 atoms, 54 k-points, bands at 1 k-point): 14 s on 16 vCPUs (AMD EPYC).", "Our DFT code, r²SCAN single point with band energies (9 atoms, 225 k-points, bands at 4 k-points): 7 s on 4 vCPUs (Intel Xeon 6975P-C).", "Our DFT code, r²SCAN DFPT Γ-point phonons, permittivity and Born charges with their ground state (9 atoms, 112 k-points, further k-points of its own for the field's response): 44 s on 4 vCPUs (AMD EPYC).", "pydefect, finite-size charge corrections, 8 runs: 2 to 4 s each on 4 vCPUs, summing to 23 s.", "Its runs, timed or not, include those on the perfect crystal, and any on an element, but not those behind its hull of competing phases."]}}